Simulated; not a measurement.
{"formula": "Ti3RhN", "space_group": "Cmcm", "property": "orbital make-up of the electronic states", "method": {"name": "r²SCAN, with Löwdin's projections of the states", "program": "our DFT code", "known_error": "In our tests on 61 crystals, our DFT code and VASP agreed within 0.05 eV on a centre and 1 point on a share nine times in ten, but another choice of orbitals often changes a share by 10 to 60% of itself, and typically moves a centre by 0.1 eV, or by 0.3 for an early metal's d and 0.7 for a metal's p."}, "notes": ["Our DFT code projects the states on free atoms' orbitals, made orthogonal by Löwdin's method, and our own script averages over energy, so counts and shares are approximate.", "A shell's centre is the mean energy of the middle 80% of its filled states, over all its element's atoms, and its marks are the means around their 10% and 90% points. Its count includes its share of the bonds, so a formally empty shell has one too.", "What a shell has below the lowest energy that is counted, as in the 2s bands of N, O and F, is left out, so its count can be short.", "Energies are from the Fermi level, and states are counted down to −12 eV. A shell may have gaps between its marks, so its centre is a mean and needn't be a level. Weight in a distant band can pull a mark far out, and the centre too.", "Densities of states are of both spins, and are converged to about 5%, except beside narrow peaks and in dips. Those at the Fermi level are averaged over about 0.1 eV, so beside a steep edge they take in its tail.", "The rest of the states lies in shells that aren't named, such as most elements' outer s, or in no orbital, as between the atoms. Most metals' empty p shells aren't projected on, so their neighbours' counts and shares take in part of that weight."], "structure": {"cell": {"a": 2.981, "b": 10.951, "c": 8.192}, "sites": [["Ti", "4c", 0, 0.0487, 0.25], ["Ti", "8f", 0, 0.3745, 0.0544], ["Rh", "4c", 0, 0.7446, 0.25], ["N", "4a", 0, 0, 0]], "relaxed_in": "r²SCAN", "starting_structure": "a calculated one from the Alexandria database"}, "values": {"filled_shells": {"Ti 3d": {"electrons_per_atom": 2.7, "centre_eV": -2.16, "lower_mark_eV": -5.4, "upper_mark_eV": -0.3}, "Rh 4d": {"electrons_per_atom": 8.3, "centre_eV": -3.22, "lower_mark_eV": -4.1, "upper_mark_eV": -1.9}, "N 2p": {"electrons_per_atom": 4.2, "centre_eV": -5.33, "lower_mark_eV": -6.3, "upper_mark_eV": -3.4}}, "states_at_the_fermi_level_per_eV_per_atom": 0.4, "mean_states_per_eV_per_atom_in_ranges_from_the_fermi_level": {"−1.5 to 0 eV": 0.73, "−0.3 to 0 eV": 0.65, "0 to 0.3 eV": 0.42, "0 to 1.5 eV": 0.81}, "shares_at_the_fermi_level_percent": {"Ti 3d": 77, "Rh 4d": 10, "N 2p": 2, "the rest": 12}, "states_at_the_fermi_level_per_eV_per_atom_of_its_element": {"Ti 3d": 0.52, "Rh 4d": 0.2, "N 2p": 0.03}}, "ground_state": {"method": "r²SCAN", "program": "our DFT code", "energy_above_hull_meV_per_atom": 0, "magnetic_order": "none"}, "notes_on_the_results": {"notes": ["Within 1.5 eV of the Fermi level the density of states, per eV and atom and averaged over about 0.1 eV, is highest (1.11) at +0.95 eV. Within 1.5 eV of the Fermi level it is lowest (0.39) at +0.05 eV."]}, "run_times": {"this_property": ["Our DFT code, r²SCAN single point with density of states (10 atoms, 720 k-points, 4,232-point k-mesh for the density of states): 37 s on 16 vCPUs (AMD EPYC)."]}}